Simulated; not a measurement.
{"material": "amorphous Si₇₈Y₂₂ oxynitride with 33% N", "family": "silicate glasses and oxynitrides", "design": {"base": "Si", "second": "Y", "second_percent": 22, "third": null, "third_percent": 0, "fourth": null, "fourth_percent": 0, "nitrogen": 33}, "nominal_atomic_percent": {"N": 20.42, "O": 41.45, "Si": 29.74, "Y": 8.39}, "method": "One cell of this glass, which learned potentials quenched from the melt and DFT then relaxed. One cell's values scatter about the glass's. Springs kept the hot anions from pairing. So fast a quench leaves more disorder than a real glass has, and the composition may really crystallise or unmix. VASP then calculated the cells in r²SCAN+rVV10 at one k-point, without spin. A cell counts as relaxed if no force is over 0.15 eV/Å. A learned potential proposes how the ions follow a strain or a field, and directions in which it slides are pinned. That can leave one cell's modulus a fifth too high. The moduli are Voigt's averages, an upper bound. Neighbours are counted within 1.32 times the cation's usual distance to its three nearest anions, and their means are over the cations. The mean bond length averages each kind of bond's median. The formation energy is from the elements' crystals and molecules, whose runs had their own cutoff and k-meshes, with no correction. The electrons' responses are plain r²SCAN's. The spectrum is of independent electrons on a finer mesh, with the empty bands raised by HSE06's shift. Tauc's line is fitted where α is 30,000 to 200,000 per cm, and no gap is given where it ends well below the cells' lowest transitions. The index is at 633 nm, from ε∞ in a finite field, with that spectrum's dispersion.", "check_against_measurements": {"summary": "Against measurements on dense films and bulk glasses of oxides and oxynitrides, this method's mean error, and its root-mean-square error in a change, were: density 1% low and 5% (45 cases); Young's modulus 18% low and 21% (29 cases); index 1% high and 3% (34 cases); dielectric constant κ 3% low and 37% (76 cases); Tauc gap 13% low and 23% (31 cases, and 1 with no value). Over amorphous materials of all sorts, they were 1% high and 2% for 50 bond lengths, and 1% high and 13% for 53 coordination numbers. No formation energy or thermal conductivity was compared.", "properties": {"density": {"bar": "met", "least_change_taken_as_resolved": "12%"}, "Young's modulus": {"bar": "missed, with an error in a change of 21% (23% among films), against a bar of 11% and 64% for predicting no change", "least_change_taken_as_resolved": "26%"}, "refractive index": {"bar": "missed, with an error in a change of 4.1% among films, against a bar of 3.5% and 19% for predicting no change", "least_change_taken_as_resolved": "7%"}, "dielectric constant κ": {"bar": "missed, with an error in a change of 37% (45% among films), against a bar of 15% and 90% for predicting no change", "least_change_taken_as_resolved": "57%"}, "Tauc gap": {"bar": "missed, with an error in a change of 23%, against a bar of 9% and 39% for predicting no change", "least_change_taken_as_resolved": "26%"}, "mean bond length": {"bar": "missed, with an error in a change of 2.7% among films, against a bar of 2% and 22% for predicting no change", "least_change_taken_as_resolved": "4%"}, "mean coordination number": {"bar": "missed, with an error in a change of 13% (15% among films), against a bar of 10% and 69% for predicting no change", "least_change_taken_as_resolved": "17%"}}}, "atoms_in_the_cell": {"N": 20, "O": 40, "Si": 29, "Y": 8}, "density_g_per_cm3": 3.422, "youngs_modulus_gpa": 128.419, "mean_coordination": 4.649, "mean_bond_length_angstrom": 1.906, "formation_energy_ev_per_atom": -2.43, "static_dielectric_constant": 10.016, "refractive_index": 1.829, "tauc_gap_ev": 5.373, "bulk_modulus_gpa": 98.395, "shear_modulus_gpa": 50.067, "electronic_dielectric_constant": 3.27, "hse06_gap_between_levels_at_gamma_ev": 5.148, "failures": [], "structure_from_the_learned_potential": {"cubic_cell_side_angstrom": 10.605, "positions_angstrom": {"N": [[6.429, 0.645, 3.377], [1.543, 2.012, 4.684], [5.095, 6.067, 4.812], [8.061, 2.806, 2.521], [3.546, 1.799, 9.916], [3.751, 7.296, 0.514], [2.917, 8.19, 4.784], [0.002, 7.196, 4.413], [8.483, 9.335, 4.464], [5.496, 9.451, 1.165], [3.665, 0.344, 5.471], [9.781, 5.488, 2.534], [2.378, 8.322, 8.927], [1.251, 9.809, 4.252], [5.768, 8.826, 3.923], [3.845, 3.42, 4.817], [10.544, 0.606, 2.788], [9.458, 1.27, 0.403], [2.884, 2.384, 7.202], [4.774, 0.289, 8.044]], "O": [[4.886, 8.55, 6.497], [8.996, 0.34, 8.544], [1.653, 1.596, 0.907], [1.379, 4.724, 4.165], [8.979, 6.701, 10.334], [0.601, 3.776, 6.531], [2.043, 8.854, 1.822], [6.537, 7.289, 0.048], [4.106, 5.805, 8.881], [7.912, 7.98, 2.062], [5.307, 3.125, 2.405], [6.217, 6.581, 7.386], [6.444, 10.582, 5.982], [8.419, 9.357, 10.547], [5.453, 6.714, 2.349], [3.069, 6.326, 6.574], [6.981, 2.221, 8.683], [10.157, 0.718, 5.885], [10.552, 3.241, 1.798], [10.246, 8.782, 8.821], [0.8, 0.443, 9.113], [7.698, 6.804, 4.193], [3.686, 10.41, 2.948], [9.795, 3.335, 4.365], [6.506, 3.433, 4.705], [1.11, 6.721, 0.309], [9.178, 3.778, 8.436], [1.296, 3.46, 9.489], [6.933, 1.209, 0.711], [0.712, 8.429, 6.662], [0.365, 9.858, 0.561], [2.054, 6.378, 2.641], [10.024, 8.601, 2.474], [0.673, 6.233, 8.324], [4.976, 8.268, 9.023], [7.236, 8.991, 7.888], [2.784, 4.005, 0.952], [6.618, 4.763, 9.109], [5.181, 4.264, 6.98], [8.151, 3.698, 0.077]], "Si": [[4.888, 10.347, 6.482], [0.564, 5.95, 3.375], [2.381, 2.815, 10.589], [2.206, 7.28, 1.273], [0.9, 7.838, 8.306], [7.718, 3.569, 9.076], [0.424, 0.719, 4.499], [3.078, 2.075, 5.522], [8.945, 7.812, 3.568], [5.267, 10.047, 2.692], [3.004, 9.86, 4.319], [9.402, 3.865, 2.858], [5.953, 8.097, 7.769], [6.922, 9.975, 4.539], [8.105, 2.293, 0.857], [0.615, 9.616, 2.246], [3.983, 7.167, 5.614], [3.816, 1.618, 8.32], [1.171, 8.234, 5.094], [9.999, 10.271, 9.782], [5.523, 5.329, 8.139], [6.143, 7.096, 3.796], [0.12, 1.667, 1.448], [5.337, 7.763, 1.041], [3.657, 7.371, 9.409], [5.209, 4.252, 5.34], [6.5, 2.527, 3.273], [0.684, 3.487, 4.965], [8.058, 7.751, 0.41]], "Y": [[2.495, 10.278, 10.303], [9.174, 9.524, 6.849], [6.76, 0.218, 9.374], [10.341, 5.167, 10.413], [10.532, 2.107, 7.937], [2.188, 4.72, 7.671], [8.284, 10.322, 1.981], [3.705, 4.513, 2.758]]}}, "structure_relaxed_by_dft": {"cubic_cell_side_angstrom": 10.587, "positions_angstrom": {"N": [[6.406, 0.646, 3.376], [1.561, 2.014, 4.672], [5.11, 6.062, 4.815], [8.049, 2.784, 2.511], [3.57, 1.834, 9.905], [3.745, 7.244, 0.522], [2.919, 8.174, 4.777], [10.576, 7.198, 4.403], [8.469, 9.337, 4.446], [5.482, 9.427, 1.156], [3.663, 0.348, 5.464], [9.749, 5.476, 2.535], [2.367, 8.304, 8.911], [1.248, 9.794, 4.264], [5.756, 8.817, 3.918], [3.838, 3.45, 4.796], [10.545, 0.613, 2.78], [9.442, 1.264, 0.385], [2.925, 2.404, 7.179], [4.746, 0.265, 8.056]], "O": [[4.885, 8.535, 6.491], [8.966, 0.337, 8.524], [1.662, 1.603, 0.889], [1.362, 4.735, 4.183], [8.97, 6.684, 10.288], [0.586, 3.744, 6.526], [2.051, 8.849, 1.805], [6.53, 7.261, 0.045], [4.078, 5.768, 8.867], [7.907, 7.95, 2.057], [5.313, 3.125, 2.371], [6.201, 6.557, 7.384], [6.432, 10.572, 5.988], [8.409, 9.337, 10.532], [5.456, 6.692, 2.35], [3.075, 6.31, 6.567], [6.96, 2.216, 8.695], [10.138, 0.727, 5.879], [10.518, 3.238, 1.764], [10.218, 8.771, 8.81], [0.795, 0.444, 9.082], [7.7, 6.802, 4.196], [3.673, 10.41, 2.943], [9.789, 3.29, 4.337], [6.505, 3.422, 4.684], [1.101, 6.709, 0.309], [9.145, 3.797, 8.429], [1.289, 3.449, 9.47], [6.918, 1.188, 0.722], [0.707, 8.403, 6.659], [0.374, 9.857, 0.552], [2.035, 6.382, 2.647], [10.013, 8.585, 2.457], [0.658, 6.214, 8.311], [4.954, 8.233, 9.011], [7.229, 8.96, 7.885], [2.763, 4.03, 0.96], [6.569, 4.75, 9.136], [5.225, 4.24, 6.959], [8.131, 3.697, 0.09]], "Si": [[4.87, 10.329, 6.484], [0.548, 5.944, 3.374], [2.389, 2.832, 10.573], [2.199, 7.27, 1.272], [0.885, 7.821, 8.298], [7.688, 3.578, 9.076], [0.431, 0.73, 4.494], [3.103, 2.087, 5.5], [8.95, 7.805, 3.574], [5.249, 10.034, 2.679], [3.0, 9.845, 4.317], [9.382, 3.853, 2.846], [5.941, 8.073, 7.767], [6.903, 9.968, 4.54], [8.085, 2.28, 0.849], [0.619, 9.607, 2.234], [3.983, 7.152, 5.604], [3.834, 1.635, 8.306], [1.175, 8.214, 5.091], [9.968, 10.251, 9.77], [5.501, 5.306, 8.131], [6.144, 7.093, 3.797], [0.128, 1.662, 1.429], [5.326, 7.74, 1.036], [3.632, 7.337, 9.401], [5.216, 4.254, 5.321], [6.49, 2.507, 3.257], [0.686, 3.472, 4.955], [8.054, 7.726, 0.404]], "Y": [[2.493, 10.269, 10.256], [9.158, 9.513, 6.834], [6.738, 0.202, 9.37], [10.323, 5.143, 10.395], [10.474, 2.101, 7.926], [2.168, 4.706, 7.651], [8.273, 10.298, 1.997], [3.759, 4.56, 2.72]]}}, "run_times": ["melt and quench on the learned potential PET-MAD-S 1.6 (with VASP's single points, to correct its pressure), 6 runs (97 to 102 atoms): 9,374 to 9,666 s each on 4 vCPUs (AMD EPYC).", "r²SCAN+rVV10 relaxation in VASP, 6 runs (97 to 102 atoms): 239 to 724 s each on 16 vCPUs (AMD EPYC).", "r²SCAN response to a field in VASP, 4 runs (97 to 102 atoms): 1,056 to 2,301 s each on 16 vCPUs (AMD EPYC).", "r²SCAN+rVV10 force constants in VASP, 4 runs (97 to 102 atoms): 328 to 2,088 s each on 16 vCPUs (AMD EPYC, Intel Xeon).", "r²SCAN+rVV10 elastic constants in VASP, 6 runs (97 to 102 atoms): 596 to 1,551 s each on 16 vCPUs (AMD EPYC).", "HSE06 levels in VASP, 4 runs (97 to 102 atoms): 140 to 243 s each on 16 vCPUs (AMD EPYC).", "r²SCAN optical spectrum in VASP, 4 runs (97 to 102 atoms): 489 to 835 s each on 16 vCPUs (AMD EPYC)."]}